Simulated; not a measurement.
{"formula": "BiMnInO6", "space_group": "P-31c", "property": "lattice thermal conductivity", "of": {"temperature_K": 300}, "method": {"name": "the phonons' Boltzmann equation with three-phonon, four-phonon and isotope scattering but none by spins, and wave-like tunnelling between branches, on forces from r²SCAN+U", "program": "The DFT code, phono3py 4.13 and FourPhonon 1.3, with our own scripts for the force constants", "known_error": "In our test of r²SCAN near 300 K on 44 crystals that are bonded in three dimensions, it lay typically 13% above single crystals' measured values and 50% above polycrystals', and one in ten was off by a factor of 2. None of those was a metal or a magnet, or held hydrogen."}, "notes": ["The conductivity is a mean over directions, for the perfect lattice as it is at 0 K, whether or not that survives to this temperature.", "The force constants were fitted to the forces in 40 randomly displaced supercells, with Born charges found by perturbation theory with PBEsol+U, on the crystal as relaxed in that, with a U of 3.9 eV on Mn.", "The strongest bonds set the cubic forces' share, which says little of a loosely held atom.", "The carriers' medians are weighted by the heat that each mode carries, and that of the free path needn't be the product of the other two. These medians follow whichever modes still carry the heat, so more scattering can raise them.", "Branches are counted from the lowest at each wavevector.", "The phonons' mesh has 405 wavevectors, and a listed mode's share of the heat is that of all its equivalent wavevectors together. The modes nearest Γ also stand for the longer waves that the mesh misses, so their shares, and those of the lowest frequencies, depend on the mesh.", "Tunnelling between branches is in the conductivity, and is left out of the shares of the heat and of the medians.", "The crystal is taken as perfectly ordered, and any mixing of its elements on one kind of site, as in a solid solution, would usually lower the conductivity, and greatly if their masses differ widely.", "The heat capacity and the diffusivity too are the vibrations' alone.", "Wavevectors q are in the reciprocal axes of the conventional cell.", "The vibrations are calculated without spin–orbit coupling, which can shift them with such heavy atoms.", "The remaining notes are on the crystal's structure and ground state.", "In our tests on oxides, the gap in r²SCAN with a U missed measured ones by 0.5 eV on average, and was about as often too wide as too narrow.", "r²SCAN+U can choose the wrong magnetic order, or give one to a crystal that really has none."], "structure": {"cell": {"a": 5.2, "c": 9.119}, "sites": [["Bi", "2c", "1/3", "2/3", 0.25], ["Mn", "2d", "2/3", "1/3", 0.25], ["In", "2b", 0, 0, 0], ["O", "12i", 0.0286, 0.3667, 0.6323]], "relaxed_in": "r²SCAN+U (U = 1.7 eV on Mn)", "starting_structure": "a calculated one from the Alexandria database"}, "values": {"conductivity_W_per_m_K": 10, "conductivity_by_axis_W_per_m_K": {"a": 11, "b": 11, "c": 9.6}, "isotopically_pure_conductivity_W_per_m_K": 10, "conductivity_in_100_nm_grains_W_per_m_K": 5.6, "conductivity_by_axis_within_one_100_nm_grain_W_per_m_K": {"a": 5.5, "b": 5.5, "c": 5.9}, "frequency_below_which_heat_is_carried_in_100_nm_grains_cm-1": {"50%": 80, "90%": 234}, "percent_of_heat_by_the_lowest_three_branches_in_100_nm_grains": 53, "lattice_thermal_diffusivity_mm2_per_s": 3.9, "isochoric_heat_capacity_MJ_per_m3_K": 2.64, "heat_carriers": {"median_free_path_nm": 73, "median_speed_km_per_s": 2.9, "median_lifetime_ps": 23, "percent_of_heat_capacity_that_carries_half_the_heat": 0.74}, "frequency_below_which_heat_is_carried_cm-1": {"50%": 60, "90%": 172}, "percent_of_heat_by_frequency_cm-1": {"0 to 50": 28, "50 to 75": 37, "75 to 100": 13, "100 to 125": 6, "125 to 150": 3, "150 to 175": 3, "175 to 200": 2, "200 to 225": 2, "225 to 250": 2, "over 250": 4}, "percent_of_heat_by_branch": {"1": 21, "2": 19, "3": 30, "4": 4, "5": 6, "6": 5, "7 to 54": 15}, "modes_that_carry_the_most_heat": [{"branch": 3, "at": "q = (1/9, 0, 0)", "equivalent_wavevectors": 6, "frequency_cm-1": 53, "speed_km_per_s": 6.2, "lifetime_ps": 59, "percent_of_heat": 12.0}, {"branch": 3, "at": "q = (1/9, 0, 1/5)", "equivalent_wavevectors": 12, "frequency_cm-1": 65, "speed_km_per_s": 5.6, "lifetime_ps": 23, "percent_of_heat": 6.2}, {"branch": 1, "at": "q = (1/9, 0, 1/5)", "equivalent_wavevectors": 12, "frequency_cm-1": 31, "speed_km_per_s": 2.7, "lifetime_ps": 92, "percent_of_heat": 5.9}, {"branch": 3, "at": "q = (0, 0, 1/5)", "equivalent_wavevectors": 2, "frequency_cm-1": 36, "speed_km_per_s": 4.7, "lifetime_ps": 120, "percent_of_heat": 4.4}, {"branch": 2, "at": "q = (1/9, 0, 0)", "equivalent_wavevectors": 6, "frequency_cm-1": 27, "speed_km_per_s": 3.2, "lifetime_ps": 59, "percent_of_heat": 3.3}, {"branch": 2, "at": "q = (1/9, 0, 1/5)", "equivalent_wavevectors": 12, "frequency_cm-1": 36, "speed_km_per_s": 3.1, "lifetime_ps": 34, "percent_of_heat": 3.0}, {"branch": 1, "at": "q = (1/9, 0, 0)", "equivalent_wavevectors": 6, "frequency_cm-1": 27, "speed_km_per_s": 3.2, "lifetime_ps": 51, "percent_of_heat": 2.8}, {"branch": 1, "at": "q = (1/9, 0, 2/5)", "equivalent_wavevectors": 12, "frequency_cm-1": 46, "speed_km_per_s": 2.5, "lifetime_ps": 61, "percent_of_heat": 2.6}], "heat_capacity_weighted_anharmonic_linewidth_percent_of_frequency": 1.1, "cubic_forces_at_classical_thermal_displacements_percent_of_harmonic": 14, "four_phonon_percent_of_heat_carrying_phonons_scattering": 3, "tunnelling_percent_of_conductivity": 3}, "ground_state": {"method": "r²SCAN+U", "program": "dft", "energy_above_hull_meV_per_atom": 58, "magnetic_order": "antiferromagnetic"}, "notes_on_the_results": {"notes": ["The forces are those of the antiferromagnetic state that was calculated, at 0 K. Its spins then have less symmetry than the crystal, so the fit averages the force constants over their domains, and misses the harmonic forces by 0.8%. Heat that the spins carry is left out, and so is their scattering of phonons. That scattering would lower the lattice's part, above all where the spins are disordered. In our test at 300 K, MnF₂, MnO and MnTe, and NiO and Fe₂O₃ with a U, came out at 0.7 to 1.4 times their measured conductivities, but Cr₂O₃ at 3.4 times.", "The conductivity would be 3% higher without four-phonon scattering, and unchanged in the relaxation-time approximation.", "Our own correction for the longest sound waves, which phono3py's mesh samples poorly, gives 16% of the conductivity.", "The grains' walls are taken to scatter every phonon. The conductivity in grains includes 0.28 W/(m K) of tunnelling, which was calculated again with the walls' scattering added to the modes' widths. The values by axis within one grain include tunnelling.", "By the fitted force constants, the lowest optical mode at Γ is 93 cm⁻¹, moving the atoms mostly perpendicular to c, with 69% of its kinetic energy on Bi, 18% on O and 13% on Mn; and the lowest mode of the waves that double the cell, at M, is 54 cm⁻¹, with 65% of its kinetic energy on Bi and 27% on In. A mode can be low because its atoms are heavy, so these shares needn't show which atom is held most loosely.", "A separate calculation of its harmonic spectrum, by frozen waves, found no imaginary mode at its own wavevectors."]}, "run_times": {"this_property": ["Drawing of randomly displaced supercells: 2 s on 4 vCPUs (AMD EPYC).", "r²SCAN+U single point, 44 runs (spin-polarised): from 39 s (108 atoms, 8 k-points) to 3.7 min (180 atoms, 9 k-points) on 16 vCPUs, summing to 63 min.", "PBEsol+U single point (36 atoms, 24 k-points, spin-polarised): 31 s on 4 vCPUs (AMD EPYC).", "PBEsol+U single point (36 atoms, 90 k-points, spin-polarised): 23 s on 16 vCPUs (AMD EPYC).", "PBEsol+U relaxation (36 atoms, 24 k-points, spin-polarised, 6 steps): 26 s on 16 vCPUs (AMD EPYC).", "PBEsol+U single point with band energies, 2 runs (36 atoms, 90 k-points, spin-polarised): 24 s (bands at 10 k-points) and 36 s (bands at 47 k-points) on 16 vCPUs (AMD EPYC).", "PBEsol+U DFPT permittivity and Born charges with their ground state (36 atoms, 54 k-points, further k-points of its own for the field's response, spin-polarised): 3.0 min on 16 vCPUs (AMD EPYC).", "phono3py and FourPhonon, phonon Boltzmann transport with three-phonon scattering and randomly sampled four-phonon processes, after a fit of force constants to given forces (18 atoms, 405 three-phonon q-points): 3.3 min on 16 vCPUs (AMD EPYC).", "Together these used 19 vCPU-hours."]}}